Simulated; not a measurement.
{"formula": "C10H6Cl6HgN2", "space_group": "P-4b2", "property": "refractive index and optical absorption", "method": {"name": "r²SCAN+rVV10 by independent particles, moved to HSE06's gap, without excitons, local fields, phonons or spin–orbit coupling", "program": "dft", "known_error": "In our tests on 54 crystals with direct gaps over 1.2 eV, it missed the refractive index measured below the gap by 3% on average, while Abbe numbers were about a quarter too high, and absorption near the edge was often only half the measured."}, "notes": ["Local fields would lower the index and the absorption most for light polarised perpendicular to its chains. If p, d or f levels of Hg form a band edge, spin–orbit coupling mixes them, which can brighten a weak or forbidden transition, though not one that parity forbids.", "The onsets rest on HSE06's gap, which is too narrow in such halides, and leave out excitons, which lower a real edge and so take back part of that error. In our tests on five, that gap lay from 1.5 eV under the measured edge of absorption to 0.3 above it.", "The remaining notes are on the crystal's structure and ground state.", "The gap in r²SCAN+rVV10 is typically 20 to 30% too narrow, by our tests."], "values": {"refractive_index_at_long_wavelengths": 1.82, "electronic_permittivity": 3.31, "refractive_index_at_589_nm": 1.87, "refractive_index_at_589_nm_by_polarisation": {"across c": 1.94, "along c": 1.7}, "birefringence_at_long_wavelengths": 0.217, "birefringence_at_589_nm": 0.24, "abbe_number": 25, "onset_of_direct_absorption_at_1_per_μm_eV": 4.39, "onset_above_band_gap_eV": 0.25, "onset_of_direct_absorption_at_10_per_μm_eV": 5.01, "direct_absorption_at_589_nm_per_μm": 0, "efficiency_of_an_ideal_solar_cell_0.5_μm_thick_by_direct_absorption_percent": 0.0}, "structure": {"cell": {"a": 13.996, "c": 3.772}, "sites": [["Hg", "2c", 0, 0.5, 0], ["C", "4g", 0.2403, 0.7403, 0], ["C", "8i", 0.0983, 0.292, 0.1089], ["C", "8i", 0.1673, 0.2208, 0.1125], ["N", "4g", 0.38, 0.88, 0], ["H", "4g", 0.1857, 0.6857, 0], ["H", "8i", 0.0256, 0.2792, 0.1963], ["Cl", "4h", 0.0962, 0.5962, 0.5], ["Cl", "8i", 0.1079, 0.8631, 0.7416]], "relaxed_in": "r²SCAN+rVV10", "starting_structure": "a measured one from the Crystallography Open Database"}, "ground_state": {"method": "r²SCAN+rVV10", "program": "dft", "energy_above_hull_meV_per_atom": 241, "magnetic_order": "none"}, "notes_on_the_results": {"notes": ["Every transition is moved up by 0.99 eV, which makes the least direct gap 4.37 eV, as in HSE06. The band gap in HSE06 is 4.14 eV, and without phonons nothing is absorbed between the two.", "The transition across r²SCAN+rVV10's least direct gap, at Z, is weak: its Kane energy 2|p|²/m is 0.68 eV, as a mean over polarisations (0.93 across c and 0.18 along c). That is summed over the 3 transitions within about 0.03 eV of the lowest. The first transition at that point whose mean Kane energy is 1 eV or more lies 0.71 eV higher.", "The polarisations' onsets lie close together: their spread, from where one reaches 1 per μm to where all do, is 0.03 eV.", "Up to 11 eV, the mean ε₂, smoothed by 0.1 eV, has 7 peaks, of which the lowest in energy and the most prominent are 2.9 at 5.2 eV, 6.0 at 5.8 eV, 5.3 at 6.4 eV and 3.4 at 10.7 eV."]}, "run_times": {"this_property": ["HSE06 single point with band energies (50 atoms, 10 k-points, bands at 4 k-points): 40 s on 32 vCPUs (AMD EPYC).", "r²SCAN+rVV10 single point with independent-particle optics (50 atoms, 20 k-points, 273 bands, k·p interpolation between the k-points): 70 s on 16 vCPUs (AMD EPYC).", "r²SCAN+rVV10 single point with independent-particle optics (50 atoms, 20 k-points, 1 k-point for the optics, 80 empty bands): 36 s on 16 vCPUs (AMD EPYC).", "Together these used 50 vCPU-minutes."]}}